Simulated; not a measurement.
{"formula": "ZrSnTe4", "space_group": "Cmc2_1", "property": "Seebeck coefficient against doping and temperature", "of": {"carriers": "holes"}, "method": {"name": "Boltzmann equation at a constant relaxation time, on r²SCAN's bands with spin–orbit coupling and without rVV10", "program": "The DFT code and BoltzTraP2 26.3.1", "known_error": "In our tests on 18 doped crystals with gaps under 1 eV in r²SCAN, it missed 76 measured coefficients by 24 μV/K in the median, and nine in ten by under 100. Our checks add no k-points between the lines that a note describes, so a value can occasionally be off by several times what they show, above all where many bands cross near an edge, as in a supercell."}, "notes": ["The undoped values hang on the gap, and the coefficient above all on the assumption that electrons and holes have the same relaxation time. At 300 K they hold only for a perfect crystal, since a real one's defects can outnumber so few carriers.", "Each mass is that of one parabolic band with as many holes and the same conductivity or Seebeck coefficient. Those are of the holes alone, and count the undoped crystal's own among them.", "The values without an axis are for grains of all orientations side by side.", "While one sign of carrier conducts, the coefficient depends on how the relaxation time changes with energy, and not on its length. The second set of values has scattering in proportion to the density of states, which in doped crystals missed measurements by more, nearly always falling short, and sometimes had the wrong sign.", "Doping only moves the Fermi level in the static crystal's bands, which is crude at 10²¹ per cm³. Phonon drag and polarons are left out, and whether the crystal can be so doped or so heated isn't calculated."], "caution": "Some of these results are doubtful; see the notes after them.", "values": {"net_doping_per_cm3": [1e+18, 1e+19, 1e+20, 1e+21], "seebeck_coefficient_microvolt_per_K": {"300 K": [373, 192, 64, 27], "600 K": [72, 238, 122, 53], "900 K": [31, 97, 163, 76]}, "seebeck_coefficient_with_scattering_by_density_of_states_microvolt_per_K": {"300 K": [312, 135, 24, -10], "600 K": [203, 199, 57, -14], "900 K": [140, 151, 89, -7]}, "seebeck_coefficient_by_axis_microvolt_per_K": {"a": {"300 K": [359, 186, 72, 55], "600 K": [-71, 208, 143, 93], "900 K": [-68, 17, 198, 120]}, "b": {"300 K": [383, 203, 72, 2], "600 K": [41, 241, 129, 11], "900 K": [31, 96, 159, 26]}, "c": {"300 K": [376, 192, 58, -7], "600 K": [200, 252, 107, 0], "900 K": [127, 163, 141, 14]}}, "conductivity_over_relaxation_time_1e18_per_ohm_m_s": {"300 K": [0.072, 0.68, 5.3, 24], "600 K": [0.3, 0.64, 4.8, 23], "900 K": [1.2, 1.3, 4.2, 22]}, "conductivity_over_relaxation_time_by_axis_1e18_per_ohm_m_s": {"a": {"300 K": [0.061, 0.55, 4.2, 38], "600 K": [0.33, 0.55, 4.1, 38], "900 K": [1.5, 1.5, 4.1, 38]}, "b": {"300 K": [0.034, 0.34, 3.0, 12], "600 K": [0.17, 0.35, 2.8, 11], "900 K": [0.7, 0.76, 2.4, 9.9]}, "c": {"300 K": [0.12, 1.2, 8.6, 22], "600 K": [0.41, 1.0, 7.4, 20], "900 K": [1.5, 1.8, 6.1, 19]}}, "undoped_seebeck_coefficient_microvolt_per_K": {"300 K": 36, "600 K": 15, "900 K": 23}, "undoped_seebeck_coefficient_with_scattering_by_density_of_states_microvolt_per_K": {"300 K": 311, "600 K": 185, "900 K": 138}, "undoped_seebeck_coefficient_by_axis_microvolt_per_K": {"a": {"300 K": -159, "600 K": -133, "900 K": -77}, "b": {"300 K": -107, "600 K": -18, "900 K": 23}, "c": {"300 K": 274, "600 K": 163, "900 K": 121}}, "undoped_conductivity_over_relaxation_time_1e18_per_ohm_m_s": {"300 K": 0.0077, "600 K": 0.29, "900 K": 1.2}, "undoped_conductivity_over_relaxation_time_by_axis_1e18_per_ohm_m_s": {"a": {"300 K": 0.0087, "600 K": 0.34, "900 K": 1.5}, "b": {"300 K": 0.0045, "600 K": 0.17, "900 K": 0.69}, "c": {"300 K": 0.0098, "600 K": 0.37, "900 K": 1.5}}, "undoped_carriers_of_each_sign_per_cm3": {"300 K": 6e+16, "600 K": 2.9e+18, "900 K": 1.6e+19}, "fermi_level_below_the_valence_band_top_eV": {"300 K": [-0.05, 0.02, 0.16, 0.46], "600 K": [-0.09, -0.03, 0.13, 0.44], "900 K": [-0.08, -0.05, 0.1, 0.42]}, "conductivity_mass_in_electron_masses": {"300 K": [0.39, 0.41, 0.53, 1.2], "600 K": [0.48, 0.49, 0.59, 1.2], "900 K": [0.6, 0.61, 0.69, 1.3]}, "seebeck_mass_in_electron_masses": {"300 K": [0.4, 0.42, 0.47, 0.91], "600 K": [0.45, 0.45, 0.5, 0.89], "900 K": [0.51, 0.51, 0.55, 0.88]}, "highest_power_factor_over_relaxation_time_1e10_W_per_m_K2_s": {"300 K": 2.7, "600 K": 7.1, "900 K": 13}, "doping_at_that_power_factor_per_cm3": {"300 K": 2e+19, "600 K": 7e+19, "900 K": 1e+21}, "seebeck_coefficient_at_that_power_factor_microvolt_per_K": {"300 K": 137, "600 K": 139, "900 K": 76}, "with_a_coefficient_of_at_least_100_microvolt_per_K": {"highest_power_factor_over_relaxation_time_1e10_W_per_m_K2_s": {"900 K": 13}, "doping_at_that_power_factor_per_cm3": {"900 K": 4e+20}, "seebeck_coefficient_at_that_power_factor_microvolt_per_K": {"900 K": 101}}, "gap_of_these_bands_eV": 0.27}, "structure": {"cell": {"a": 4.075, "b": 16.439, "c": 11.46}, "sites": [["Zr", "4a", 0, 0.1497, 0], ["Sn", "4a", 0, 0.2754, 0.1899], ["Te", "4a", 0, 0.1099, 0.7364], ["Te", "4a", 0, 0.2256, 0.4306], ["Te", "4a", 0, 0.4, 0.6811], ["Te", "4a", 0, 0.4821, 0.4737]], "relaxed_in": "r²SCAN+rVV10", "starting_structure": "a calculated one, made by putting other elements into a structure from the Materials Project or the Crystallography Open Database and relaxing it with the learned potential PET-OMat"}, "ground_state": {"method": "r²SCAN+rVV10", "program": "dft", "energy_above_hull_meV_per_atom": 5, "magnetic_order": "none"}, "notes_on_the_results": {"notes": ["The undoped crystal's own electrons and holes change the coefficient by 10 μV/K or more up to 10¹⁹ per cm³ at 600 K and up to 10²⁰ at 900 K, and the second set's often at heavier doping and lower temperature too. Those values hang on the gap, and on giving electrons and holes the same relaxation time. r²SCAN usually makes a gap too narrow. HSE06 gives these bands a gap of 0.50 eV.", "The bands have a gap of 0.27 eV, against a gap of 0.36 eV without spin–orbit coupling.", "Within 0.3 eV of their top, the valence bands have maxima at a point near k = (0.03, 0.99, 0) (2 valleys, in one spin–orbit branch). Here k is in the reciprocal axes of the conventional cell. Valleys with a barrier of under 15 meV between them count as one. Where the coupling parts the spins, a valley that is named for a point may lie beside it. Where two bands cross, the interpolation can make the crossing look like a valley.", "The sums count the calculated bands' states within 1.2 eV of the band edges, with BoltzTraP2's limit on the Fermi function's argument (fd._FD_XMAX) set to 60. For the second set, our script finds the mean squared velocity at each energy in bins of 0.005 meV, on up to eight randomly shifted k-meshes.", "BoltzTraP2 interpolated the bands from 323 k-points that symmetry leaves distinct, and misses further points near the edges by about 3 meV. The crystal's lattice planes lie up to 11.5 Å apart, so each k-point near a band edge was put on a line of 12 across the zone, at right angles to those planes. As a check, the sums were repeated with lines of half as many, and with a Fourier series that is smoother from one line to the next, and on a coarser mesh of the interpolated bands, each time with other random shifts. That changes the given tables of Seebeck coefficients and conductivities by 4% or less, with a coefficient's size taken as at least 86 μV/K and at most 500.", "The highest power factor is sought among the dopings of 10¹⁷ to 10²¹ per cm³ that give the coefficient the carriers' own sign, and leave the Fermi level within 0.5 eV of the gap. At 900 K it is still rising at one of those limits. At 900 K its coefficient is under 100 μV/K in size, so the carriers' own conduction of heat would leave a poor thermoelectric.", "The remaining notes are on the crystal's structure and ground state.", "In r²SCAN+rVV10, a gap as narrow as this crystal's is often half the real one, or less."]}, "run_times": {"this_property": ["r²SCAN single point, 2 runs (12 atoms): 15 s (24 k-points) and 17 s (120 k-points) on 4 vCPUs.", "r²SCAN single point with band energies, 2 runs (12 atoms, 81 k-points): 40 s (bands at 8 k-points) and 41 s (bands at 72 k-points) on 4 vCPUs (Intel Xeon).", "r²SCAN+SOC single point with band energies, 3 runs (12 atoms, 81 k-points): from 94 s (bands at 28 k-points) to 3.2 min (bands at 75 k-points) on 16 vCPUs (Intel Xeon), summing to 7.2 min.", "r²SCAN+SOC single point with band energies (12 atoms, 81 k-points, bands at 190 k-points): 3.8 min on 16 vCPUs (Intel Xeon).", "BoltzTraP2, band interpolation and Boltzmann transport, 4 runs (12 atoms, 20 bands): from 17 s (260 irreducible k-points) to 53 s (323 irreducible k-points) on 4 vCPUs (Intel Xeon), summing to 1.9 min.", "BoltzTraP2, band interpolation and search for valleys (12 atoms, 20 bands, 139 irreducible k-points): 2 s on 4 vCPUs (AMD EPYC).", "Together these used 3.2 vCPU-hours."]}}